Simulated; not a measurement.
{"formula": "SrPdCuSb2", "space_group": "P4/nmm", "property": "orbital make-up of the electronic states", "method": {"name": "r²SCAN, with Löwdin's projections of the states", "program": "our DFT code", "known_error": "In our tests on 61 crystals, our DFT code and VASP agreed within 0.05 eV on a centre and 1 point on a share nine times in ten, but another choice of orbitals often changes a share by 10 to 60% of itself, and typically moves a centre by 0.1 eV, or by 0.3 for an early metal's d and 0.7 for a metal's p."}, "notes": ["Our DFT code projects the states on free atoms' orbitals, made orthogonal by Löwdin's method, and our own script averages over energy, so counts and shares are approximate.", "A shell's centre is the mean energy of the middle 80% of its filled states, over all its element's atoms, and its marks are the means around their 10% and 90% points. Its count includes its share of the bonds, so a formally empty shell has one too.", "Energies are from the Fermi level, and states are counted down to −12 eV, or −17 for Sb 5s and Sb 5p. A shell may have gaps between its marks, so its centre is a mean and needn't be a level. Weight in a distant band can pull a mark far out, and the centre too.", "Densities of states are of both spins, and are converged to about 5%, except beside narrow peaks and in dips. Those at the Fermi level are averaged over about 0.1 eV, so beside a steep edge they take in its tail.", "The rest of the states lies in shells that aren't named, such as most elements' outer s, or in no orbital, as between the atoms. Most metals' empty p shells aren't projected on, so their neighbours' counts and shares take in part of that weight.", "The empty d shell of Sr is projected on for the shares, and not for the counts.", "The d shell of Sr is wide enough to take in part of the neighbours' states, so its weight at the Fermi level can be too high.", "These states are calculated without spin–orbit coupling, which would split Sb 5p."], "values": {"filled_shells": {"Pd 4d": {"electrons_per_atom": 9.4, "centre_eV": -3.13, "lower_mark_eV": -4.5, "upper_mark_eV": -1.5}, "Cu 3d": {"electrons_per_atom": 9.8, "centre_eV": -3.44, "lower_mark_eV": -4.3, "upper_mark_eV": -2.4}, "Sb 5s": {"electrons_per_atom": 1.7, "centre_eV": -9.64, "lower_mark_eV": -11.2, "upper_mark_eV": -3.8}, "Sb 5p": {"electrons_per_atom": 3.9, "centre_eV": -3.26, "lower_mark_eV": -5.6, "upper_mark_eV": -0.7}}, "states_at_the_fermi_level_per_eV_per_atom": 0.38, "mean_states_per_eV_per_atom_in_ranges_from_the_fermi_level": {"−1.5 to 0 eV": 0.49, "−0.3 to 0 eV": 0.43, "0 to 0.3 eV": 0.36, "0 to 1.5 eV": 0.29}, "shares_at_the_fermi_level_percent": {"Sb 5p": 47, "Pd 4d": 19, "Sr 4d": 15, "Cu 3d": 6, "Sb 5s": 5, "the rest": 8}, "states_at_the_fermi_level_per_eV_per_atom_of_its_element": {"Sr 4d": 0.29, "Pd 4d": 0.36, "Cu 3d": 0.11, "Sb 5s": 0.043, "Sb 5p": 0.45}}, "structure": {"origin_choice": 2, "cell": {"a": 4.687, "c": 10.438}, "sites": [["Sr", "2c", 0.25, 0.25, 0.241], ["Pd", "2a", 0.75, 0.25, 0], ["Cu", "2c", 0.25, 0.25, 0.6253], ["Sb", "2b", 0.75, 0.25, 0.5], ["Sb", "2c", 0.25, 0.25, 0.8712]], "relaxed_in": "r²SCAN", "starting_structure": "a calculated one from the Open Quantum Materials Database"}, "ground_state": {"method": "r²SCAN", "program": "our DFT code", "energy_above_hull_meV_per_atom": 31, "magnetic_order": "none"}, "notes_on_the_results": {"notes": ["Within 1.5 eV of the Fermi level the density of states, per eV and atom and averaged over about 0.1 eV, is highest (0.66) at −1.20 eV. Within 1.5 eV of the Fermi level it is lowest (0.12) at +1.30 eV."]}, "run_times": {"this_property": ["Our DFT code, r²SCAN single point with density of states, 2 runs (10 atoms, 256 k-points, 1,372-point k-mesh for the density of states): 20 to 31 s each on 16 vCPUs.", "Of these, the runs added for the analysis of the shells (methods run: r²SCAN) used 5.3 vCPU-minutes.", "Of these, the runs added for the analysis of the Fermi level (methods run: r²SCAN) used 8.3 vCPU-minutes.", "A calculation may also rest on runs that weren't added for it."]}}